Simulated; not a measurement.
{"formula": "C20H24As2Cl2O4S4", "space_group": "P-1", "property": "effective masses", "method": {"name": "r²SCAN+rVV10 without spin–orbit coupling or phonons, as the bare bands' conductivity masses, averaged over each edge's carriers at 300 K", "program": "The DFT code and BoltzTraP2 26.3.1"}, "notes": ["A carrier's mass is the harmonic mean over directions.", "The distance to the next band is the least at one k-point, among the states within 0.1 eV of the edge.", "A density-of-states mass gives the effective density of states at 300 K, and can lie under the conductivity mass where a band isn't parabolic.", "Coordinates of k are in the reciprocal axes of the conventional cell.", "The remaining notes are on the crystal's structure and ground state.", "In a crystal of molecules, the gap in r²SCAN+rVV10 was typically 35 to 45% narrower than by G₀W₀ in our tests."], "structure": {"cell": {"a": 8.255, "b": 9.249, "c": 9.591, "alpha": 117.61, "beta": 100.76, "gamma": 98.19}, "sites": [["C", "2i", 0.0156, 0.1775, 0.2722], ["C", "2i", 0.0516, 0.1258, 0.8979], ["C", "2i", 0.1045, 0.9761, 0.8383], ["C", "2i", 0.1193, 0.8808, 0.1605], ["C", "2i", 0.1862, 0.1845, 0.3282], ["C", "2i", 0.1736, 0.2904, 0.0265], ["C", "2i", 0.2381, 0.0344, 0.274], ["C", "2i", 0.3133, 0.3512, 0.4391], ["C", "2i", 0.3224, 0.8346, 0.8354], ["C", "2i", 0.4633, 0.9036, 0.2908], ["H", "2i", 0.0207, 0.7048, 0.6846], ["H", "2i", 0.1096, 0.3703, 0.1098], ["H", "2i", 0.1573, 0.7634, 0.1136], ["H", "2i", 0.2661, 0.4508, 0.4282], ["H", "2i", 0.2561, 0.7504, 0.8697], ["H", "2i", 0.2806, 0.2718, 0.0962], ["H", "2i", 0.2953, 0.7703, 0.7017], ["H", "2i", 0.3942, 0.8215, 0.3255], ["H", "2i", 0.4346, 0.3481, 0.4095], ["H", "2i", 0.4506, 0.8342, 0.1592], ["H", "2i", 0.4594, 0.8684, 0.8917], ["H", "2i", 0.4021, 0.0527, 0.6402], ["As", "2i", 0.1583, 0.2617, 0.6803], ["O", "2i", 0.2727, 0.9893, 0.8956], ["O", "2i", 0.4062, 0.0531, 0.3359], ["S", "2i", 0.2732, 0.4203, 0.9496], ["S", "2i", 0.3741, 0.4191, 0.6605], ["Cl", "2i", 0.0691, 0.6299, 0.3617]], "relaxed_in": "r²SCAN+rVV10", "starting_structure": "a measured one from the Crystallography Open Database"}, "values": {"electron_mass_mₑ": 3.5, "electron_masses_by_direction_mₑ": {"at 7° from a": 1.7, "at 19° from the normal to the ac plane": 6.5, "at 11° from [01−1]": 9.4}, "electron_density_of_states_mass_mₑ": 4.3, "effective_density_of_conduction_states_at_300_K_per_cm3": 2.2e+20, "conduction_bottom_at": "zone-boundary point k = (0, 0.5, −0.5)", "distance_to_the_next_conduction_band_eV": 0.01, "hole_mass_mₑ": 10, "hole_masses_by_direction_mₑ": {"along a": 6.9, "at 11° from c": 8.3, "at 2° from the normal to the ac plane": 40}, "hole_density_of_states_mass_mₑ": 8.2, "effective_density_of_valence_states_at_300_K_per_cm3": 5.9e+20, "valence_top_at": "near k = (0.07, 0.19, −0.47)", "distance_to_the_next_valence_band_eV": 0.09}, "ground_state": {"method": "r²SCAN+rVV10", "program": "dft", "energy_above_hull_meV_per_atom": 181, "magnetic_order": "none"}, "notes_on_the_results": {"notes": ["The valence band comes within 0.02 eV of its top at the zone-boundary point k = (0, 0.5, −0.5) too."], "on_the_method": {"known_error": "We have no test on crystals of molecules or on bands as narrow as its electrons' and holes', whose masses depend strongly on the functional, and whose real carriers often hop as small polarons."}}, "run_times": {"this_property": ["r²SCAN+rVV10 single point with band energies, 6 runs (56 atoms, 18 k-points): from 10 s (bands at 1 k-point) to 94 s (bands at 320 k-points) on 16 vCPUs, summing to 4.6 min.", "BoltzTraP2, band interpolation and Boltzmann transport (56 atoms, 5 bands, 372 irreducible k-points): 4 s on 4 vCPUs (AMD EPYC).", "Together these used 74 vCPU-minutes."]}}